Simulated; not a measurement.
{"material": "amorphous SiO₂/largely crystalline HfO₂ with an oxide layer of 75% Dy and 25% Rb", "family": "dipole layers between amorphous silica and largely crystalline hafnia", "design": {"dopant": "Rb", "codopant": "Dy", "share": 75}, "added_cations_1e14_per_cm2": {"Dy": 5.44, "Rb": 1.81}, "method": "Learned potentials made this structure. NEP89 quenched the two films, and PET-MAD relaxed them, and then, with every mass set to 25 u, melted the middle of the stack at 5000 K, held it at 3200 K for 4.5 ps, cooled it to 1400 K in 9 ps and then to 100 K, and relaxed it. r²SCAN in our DFT code at 500 eV (PAW, Γ point, dipole correction) then relaxed it for up to 12 steps, towards 0.12 eV/Å. Atoms tagged 0 stayed where the potentials put them, and those tagged 2 moved as one body. The undoped stacks' and crystalline oxides' values were calculated beforehand in our DFT code, with the same PAW files. A threshold shift is the vacuum step of a blank, which is the same stack with a layer of HfO₂, less this stack's. The learned potential is poor for open 4f shells, so it melted Y in place of Dy, and only the DFT relaxation tells the two apart. There Dy is trivalent, with its 4f electrons held in the core, so their levels are left out of the gap.", "check_against_measurements": "This method missed its check: for six elements, differences between mean shifts were 0.32 V off, where 0.25 was allowed and predicting no change gives 0.44. That supports a large change's direction, and not its size. The other quantities are unchecked. Measured with Dy alone, in other stacks: about −0.25 V from a 1 nm cap, of which an unknown share reached the interface (Van Elshocht et al., Journal of Vacuum Science and Technology B 27, 209, 2009). No measured shift was compared for Rb.", "limits": "There is no silicon channel, gate metal or fixed charge, and the layer was put at the interface by hand. The potentials have no explicit long-range electrostatics. PET-MAD's energies favour large dipoles more than r²SCAN's do, so it probably exaggerates differences between layers. The slab's free faces can set its gap. The melt's height is fixed by an assumed volume for each oxide, which the added thickness mostly repeats.", "note": "This is one small glass. Its step scatters from glass to glass by 0.6 to 1.2 V, depending on the layer, so only the mean of many is a prediction. A state's shares are as our DFT code divides it among the atoms, and another division would give other shares.", "caution": "Some of these results are doubtful; see the notes after them.", "zero_of_the_shifts": "The blank only adds HfO₂ to HfO₂, which should shift nothing, yet its vacuum step lies 0.26 ± 0.05 V from that of the stack with no layer, for an unknown cause. So the zero of these shifts is unsure by about that much, and those from the blank were mostly more negative than the measured ones.", "threshold_shift_of_all_cells_V": {"mean": -0.789, "standard_error": 0.092, "cells": 127, "mean_from_the_stack_with_no_layer": -0.521}, "r2SCAN": {"vacuum_step_hafnia_less_silica_eV": -1.573, "slab_gap_eV": 3.965, "highest_filled_state_shares": {"Si": 0.02, "O": 0.95, "Hf": 0.01, "Dy": 0.02, "Rb": 0.0}, "lowest_empty_state_shares": {"Si": 0.0, "O": 0.4, "Hf": 0.59, "Dy": 0.01, "Rb": 0.0}, "threshold_shift_V": 0.332, "largest_force_left_eV_per_angstrom": 0.123, "dopants": {"Dy": {"effective_coordination_number": 5.04, "oxygen_bond_angstrom": 2.241, "share_of_its_oxygens_on_Si": 0.52, "share_of_its_oxygens_on_Hf": 0.56}, "Rb": {"effective_coordination_number": 4.65, "oxygen_bond_angstrom": 3.012, "share_of_its_oxygens_on_Si": 0.91, "share_of_its_oxygens_on_Hf": 0.09}}, "Si_O_Si_bridges": 37, "oxygens_on_one_Si": 22, "O_O_bonds": 0}, "structure_from_the_learned_potentials": {"cell_angstrom": [10.5, 10.5, 29.0], "elements": "Si Si O O O O Si Si O Si Si Si O O Si O O O O O Si Si Si O Si Si O O Si Si O Si O O O O O Si Si O O O O O O O O O O O Si O Si O O O Si O O O Si O O O O O O O O Si Si O O O O O Hf Hf Hf O O O Hf O O O O O Hf O Hf O Hf O O O O Hf O O Hf O Hf Hf Hf O O Hf Hf O Hf O O O O O Hf O O O O O Hf Hf Hf O Hf O Hf O O O O O O Hf O O O O O Hf O Hf Dy Dy Dy O O O O O O O Rb Dy O O Dy O Dy Rb", "tags": "111011101000100000101010100111110001000011100110010010100101111001100101112111111212122221212121122212221112112222121112212121122211112222221121111111111111111111", "positions_angstrom": [[0.649, 1.516, 10.319], [8.245, 1.148, 9.057], [1.832, 5.682, 9.368], [2.651, 1.291, 7.019], [0.148, 7.847, 15.302], [7.418, 0.54, 14.826], [1.062, 9.195, 15.299], [8.625, 1.405, 5.91], [5.898, 3.529, 11.398], [2.862, 2.906, 6.95], [1.826, 6.92, 8.302], [10.411, 3.842, 5.86], [1.912, 9.244, 13.959], [6.499, 3.457, 7.183], [7.624, 4.631, 7.227], [4.256, 3.054, 6.028], [7.015, 5.874, 6.403], [8.949, 10.359, 5.487], [7.89, 9.261, 16.56], [7.37, 8.236, 5.361], [6.858, 9.513, 15.197], [3.783, 0.12, 7.057], [2.327, 4.161, 9.683], [3.461, 9.398, 6.026], [7.453, 5.89, 19.209], [7.291, 8.768, 8.568], [8.755, 1.414, 7.553], [6.182, 0.821, 18.375], [7.498, 3.464, 11.07], [7.207, 5.979, 9.908], [7.451, 2.38, 9.784], [3.565, 4.11, 16.16], [2.096, 7.242, 5.156], [6.136, 8.044, 7.678], [7.091, 1.838, 5.424], [9.526, 2.335, 14.618], [9.135, 4.276, 6.773], [0.604, 6.722, 5.644], [6.324, 7.329, 6.214], [3.176, 3.6, 8.408], [0.982, 1.348, 11.853], [4.565, 7.069, 15.555], [1.106, 3.089, 9.909], [7.843, 4.937, 8.791], [9.776, 2.42, 5.278], [7.523, 7.598, 9.745], [1.649, 8.332, 9.087], [1.421, 3.504, 6.443], [3.222, 7.095, 7.479], [7.882, 5.094, 11.123], [3.409, 7.758, 6.001], [8.639, 8.682, 7.608], [4.936, 4.882, 11.314], [4.869, 7.239, 5.492], [3.091, 9.602, 11.019], [10.0, 7.893, 5.379], [8.78, 8.806, 5.96], [1.541, 0.49, 9.402], [7.026, 10.352, 8.815], [4.974, 5.686, 12.674], [8.701, 3.395, 13.633], [5.592, 5.763, 10.062], [9.619, 4.694, 13.851], [5.224, 0.85, 6.832], [3.758, 9.966, 8.518], [8.521, 2.792, 12.111], [3.428, 4.309, 10.891], [0.204, 5.249, 5.023], [0.657, 6.54, 7.261], [2.483, 9.67, 9.555], [5.748, 2.313, 6.311], [9.603, 1.038, 9.928], [0.836, 3.825, 18.137], [6.245, 6.242, 20.25], [7.875, 2.495, 23.972], [8.838, 5.585, 19.98], [7.466, 2.44, 18.614], [4.791, 4.235, 19.738], [4.571, 7.769, 19.857], [0.06, 10.436, 15.613], [6.991, 8.212, 14.326], [2.626, 6.0, 23.965], [9.897, 7.64, 19.858], [10.317, 2.498, 23.914], [2.212, 9.211, 16.482], [7.877, 5.994, 23.966], [2.619, 9.499, 23.969], [10.271, 7.75, 21.958], [9.022, 7.747, 23.544], [0.247, 8.28, 18.203], [6.435, 9.495, 22.444], [0.839, 0.663, 18.328], [9.023, 0.744, 23.546], [0.849, 6.014, 20.182], [7.548, 4.242, 22.155], [6.191, 2.58, 20.283], [6.107, 9.509, 20.321], [3.769, 0.746, 23.544], [5.021, 0.745, 21.96], [7.55, 0.742, 22.158], [4.212, 8.584, 16.578], [5.022, 7.744, 21.958], [3.769, 7.748, 23.541], [3.772, 4.247, 23.546], [10.05, 0.704, 19.832], [3.728, 2.51, 19.79], [10.257, 5.976, 17.448], [1.186, 6.0, 22.438], [7.286, 9.535, 18.617], [8.486, 2.87, 16.922], [6.435, 5.994, 22.443], [7.549, 7.746, 22.156], [5.021, 4.245, 21.961], [10.273, 0.746, 21.959], [0.814, 9.47, 20.359], [10.318, 5.999, 23.912], [9.205, 7.442, 16.581], [4.375, 1.414, 13.132], [0.925, 2.414, 20.372], [2.299, 7.75, 22.15], [2.3, 0.749, 22.153], [3.502, 9.451, 20.219], [6.434, 2.492, 22.444], [8.988, 1.015, 16.001], [1.183, 9.499, 22.439], [8.649, 0.671, 18.182], [4.707, 0.675, 19.831], [10.313, 9.499, 23.914], [1.186, 2.498, 22.441], [2.624, 2.499, 23.97], [5.578, 8.36, 18.127], [5.351, 9.961, 15.658], [8.804, 9.416, 19.982], [8.96, 2.591, 19.87], [5.06, 9.495, 23.912], [9.022, 4.243, 23.542], [5.066, 2.495, 23.918], [5.068, 5.999, 23.918], [7.871, 9.495, 23.977], [2.3, 4.248, 22.155], [3.718, 5.889, 19.947], [10.381, 4.109, 19.86], [10.272, 4.244, 21.956], [1.993, 9.483, 18.658], [1.954, 5.881, 18.037], [2.606, 0.313, 12.737], [2.38, 2.23, 18.055], [8.017, 7.339, 18.545], [3.508, 0.32, 18.189], [2.213, 4.991, 15.94], [4.923, 4.318, 15.342], [3.126, 7.761, 18.29], [7.165, 3.613, 14.154], [6.765, 4.544, 18.542], [4.844, 1.361, 10.273], [6.241, 5.982, 14.513], [3.333, 2.49, 16.042], [3.79, 4.314, 17.836], [9.895, 4.406, 15.985], [8.173, 5.995, 15.847], [5.451, 2.155, 14.673], [2.208, 6.427, 13.361]]}, "structure_after_r2SCAN": {"cell_angstrom": [10.5, 10.5, 29.0], "elements": "Si Si O O O O Si Si O Si Si Si O O Si O O O O O Si Si Si O Si Si O O Si Si O Si O O O O O Si Si O O O O O O O O O O O Si O Si O O O Si O O O Si O O O O O O O O Si Si O O O O O Hf Hf Hf O O O Hf O O O O O Hf O Hf O Hf O O O O Hf O O Hf O Hf Hf Hf O O Hf Hf O Hf O O O O O Hf O O O O O Hf Hf Hf O Hf O Hf O O O O O O Hf O O O O O Hf O Hf Dy Dy Dy O O O O O O O Rb Dy O O Dy O Dy Rb", "tags": "111011101000100000101010100111110001000011100110010010100101111001100101112111111212122221212121122212221112112222121112212121122211112222221121111111111111111111", "positions_angstrom": [[0.598, 1.49, 10.286], [8.207, 1.14, 9.037], [1.781, 5.655, 9.326], [2.651, 1.291, 7.019], [-0.815, 7.627, 15.363], [6.552, 0.033, 15.035], [0.206, 8.907, 15.451], [8.625, 1.405, 5.91], [5.639, 3.355, 11.289], [2.862, 2.906, 6.95], [1.826, 6.92, 8.302], [10.411, 3.842, 5.86], [1.058, 9.123, 14.129], [6.499, 3.457, 7.183], [7.624, 4.631, 7.227], [4.256, 3.054, 6.028], [7.015, 5.874, 6.403], [8.949, 10.359, 5.487], [7.03, 8.829, 16.826], [7.37, 8.236, 5.361], [5.982, 9.031, 15.478], [3.783, 0.12, 7.057], [2.252, 4.126, 9.639], [3.461, 9.398, 6.026], [6.487, 5.385, 19.471], [7.291, 8.768, 8.568], [8.755, 1.414, 7.553], [5.21, 0.268, 18.695], [7.248, 3.319, 11.09], [7.125, 5.896, 9.933], [7.391, 2.333, 9.773], [2.831, 3.621, 16.452], [2.096, 7.242, 5.156], [6.136, 8.044, 7.678], [7.091, 1.838, 5.424], [8.611, 1.854, 14.923], [9.135, 4.276, 6.773], [0.604, 6.722, 5.644], [6.324, 7.329, 6.214], [3.176, 3.6, 8.408], [0.832, 1.309, 11.844], [3.705, 6.632, 15.779], [1.022, 3.058, 9.861], [7.843, 4.937, 8.791], [9.776, 2.42, 5.278], [7.458, 7.545, 9.755], [1.65, 8.337, 9.072], [1.421, 3.504, 6.443], [3.222, 7.095, 7.479], [7.734, 4.912, 11.145], [3.409, 7.758, 6.001], [8.639, 8.682, 7.608], [4.762, 4.758, 11.312], [4.869, 7.239, 5.492], [2.976, 9.559, 11.065], [10.0, 7.893, 5.379], [8.78, 8.806, 5.96], [1.498, 0.464, 9.396], [7.026, 10.352, 8.815], [4.766, 5.45, 12.734], [7.956, 2.966, 13.874], [5.509, 5.71, 10.143], [8.877, 4.241, 14.231], [5.224, 0.85, 6.832], [3.758, 9.966, 8.518], [7.986, 2.522, 12.296], [3.245, 4.286, 10.907], [0.204, 5.249, 5.023], [0.657, 6.54, 7.261], [2.483, 9.679, 9.549], [5.748, 2.313, 6.311], [9.548, 1.002, 9.923], [-0.199, 3.305, 18.38], [5.298, 5.732, 20.539], [6.861, 1.965, 24.27], [7.9, 5.041, 20.171], [6.472, 1.888, 18.924], [3.84, 3.704, 20.039], [3.589, 7.248, 20.14], [-0.744, 10.13, 15.967], [6.156, 7.767, 14.568], [1.611, 5.469, 24.263], [8.916, 7.154, 20.155], [9.302, 1.968, 24.212], [1.279, 8.675, 16.693], [6.863, 5.463, 24.265], [1.604, 8.968, 24.267], [9.256, 7.22, 22.256], [8.007, 7.216, 23.842], [-0.835, 7.84, 18.453], [5.42, 8.964, 22.742], [-0.093, 0.177, 18.646], [8.008, 0.214, 23.844], [-0.127, 5.5, 20.438], [6.534, 3.711, 22.453], [5.196, 2.046, 20.588], [5.111, 8.967, 20.612], [2.754, 0.216, 23.843], [4.007, 0.215, 22.258], [6.536, 0.212, 22.456], [3.29, 8.087, 16.844], [4.007, 7.214, 22.256], [2.755, 7.217, 23.84], [2.757, 3.717, 23.844], [9.09, 0.196, 20.12], [2.741, 1.984, 20.022], [9.604, 5.586, 17.377], [0.171, 5.469, 22.736], [6.324, 8.993, 18.919], [7.268, 2.29, 17.123], [5.421, 5.463, 22.741], [6.535, 7.216, 22.454], [4.007, 3.715, 22.259], [9.258, 0.216, 22.257], [-0.17, 8.906, 20.626], [9.304, 5.468, 24.21], [8.438, 7.05, 16.775], [3.867, 0.995, 13.456], [-0.049, 1.888, 20.676], [1.285, 7.22, 22.448], [1.286, 0.219, 22.451], [2.5, 8.926, 20.487], [5.42, 1.962, 22.743], [8.055, 0.504, 16.291], [0.168, 8.969, 22.737], [7.698, 0.162, 18.5], [3.704, 0.14, 20.116], [9.299, 8.969, 24.212], [0.171, 1.968, 22.739], [1.61, 1.968, 24.268], [4.626, 7.817, 18.418], [4.5, 9.454, 16.001], [7.807, 8.912, 20.315], [8.001, 2.092, 20.129], [4.045, 8.964, 24.21], [8.008, 3.713, 23.84], [4.052, 1.964, 24.216], [4.053, 5.468, 24.216], [6.856, 8.965, 24.275], [1.286, 3.718, 22.453], [2.756, 5.359, 20.236], [9.444, 3.581, 20.169], [9.257, 3.714, 22.254], [1.01, 8.959, 18.899], [1.096, 5.298, 18.27], [2.134, -0.018, 12.832], [1.462, 1.722, 18.234], [7.071, 6.832, 18.826], [2.536, -0.212, 18.447], [1.495, 4.479, 16.215], [4.189, 3.89, 15.651], [2.156, 7.24, 18.549], [6.416, 3.193, 14.349], [5.803, 4.017, 18.846], [5.572, 0.243, 11.443], [5.428, 5.586, 14.776], [2.661, 1.992, 16.343], [2.945, 3.797, 18.138], [8.705, 3.91, 16.363], [7.259, 5.578, 16.218], [4.777, 1.747, 15.082], [0.856, 5.66, 13.644]]}, "notes_on_the_results": {"known_limit": "Where our DFT code holds a lanthanide's 4f shell in the core, it uses pslibrary's PAW files with an added f projector. That projector was set by agreement with VASP, so a repeat in VASP isn't wholly independent. "}, "run_times": ["melt and quench of 2 cells with the learned potential PET-MAD, 64 runs (162 atoms): 2,013 to 7,165 s each on 4 vCPUs (AMD EPYC, Intel Xeon).", "r²SCAN relaxation in our DFT code, 127 runs (162 atoms): 134 to 1,082 s each on 16 vCPUs (AMD EPYC, Intel Xeon).", "HSE06 single point in our DFT code, 4 runs (162 atoms): 441 to 840 s each on 16 vCPUs (AMD EPYC, Intel Xeon)."]}